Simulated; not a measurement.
{"formula": "SrSeO4", "space_group": "Cmcm", "property": "spin–orbit splittings at the band edges", "method": {"name": "r²SCAN with spin–orbit coupling", "program": "dft", "known_error": "In our tests on 11 semiconductors with no atom heavier than tellurium, r²SCAN's split-off energies were typically 5% under the measured ones (in Carrier and Wei, arXiv:cond-mat/0403409), while its gaps are usually too narrow, and its spin splittings have had only one test against measurement (Sakano et al., arXiv:1205.3005)."}, "notes": ["The bands, and so the gap, were made self-consistent with spin–orbit coupling, with no atom moved.", "The crystal has an inversion, which with time reversal keeps every level twofold, so no band's spins are split.", "Coordinates of k are in the reciprocal axes of the conventional cell.", "The remaining notes are on the crystal's structure and ground state.", "The gap in r²SCAN is typically 20 to 30% too narrow, by our tests."], "values": {"r²SCAN_gap_without_the_coupling_eV": 4.68, "r²SCAN_gap_with_the_coupling_eV": 4.68, "valence_top_at": "zone-boundary point k = (1, 0, 0)", "conduction_bottom_at": "Γ", "valence_spin_splitting_meV": 0, "valence_spin_splitting_coefficient_α_eV_Å": 0, "conduction_spin_splitting_meV": 0, "conduction_spin_splitting_coefficient_α_eV_Å": 0}, "structure": {"cell": {"a": 7.491, "b": 6.701, "c": 7.564}, "sites": [["Sr", "4c", 0, 0.1477, 0.25], ["Se", "4c", 0, 0.6509, 0.25], ["O", "8f", 0, 0.1992, 0.5779], ["O", "8g", 0.1758, 0.5035, 0.25]], "relaxed_in": "r²SCAN", "starting_structure": "a calculated one from the Alexandria database"}, "ground_state": {"method": "r²SCAN", "program": "dft", "energy_above_hull_meV_per_atom": 15, "magnetic_order": "none"}, "notes_on_the_results": {"notes": ["Without the coupling, neither edge is a threefold level that lies clear of the other bands, so no split-off energy is given.", "The remaining notes are on the crystal's structure and ground state.", "The crystal lies 15 meV per atom above another structure of this formula, a measured one (COD 9014342) in space group P2_1/c."]}, "run_times": {"this_property": ["r²SCAN+SOC single point with band energies (12 atoms, 63 k-points, with a search for the band edges over many further k-points): 12 s on 16 vCPUs (AMD EPYC)."]}}